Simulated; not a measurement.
{"formula": "SnV3O8", "space_group": "P1", "property": "surface energy and band edges", "of": {"face": "(1 1 -1)", "terminations": ["half a plane of O, with O at 0.49 Å and O at 0.72 Å beneath it as cut", "half a plane of O, with O at 0.36 Å and O at 0.60 Å beneath it as cut"]}, "method": {"name": "r²SCAN+U (U = 1 eV on V) on a slab", "program": "dft"}, "notes": ["The cut leaves half of one plane on each side, and a face that ends in a whole plane can have very different values.", "The cut breaks 10.3 V–O (1.90 to 2.07 Å) and 4.6 Sn–O (2.00 to 2.07 Å) bonds per nm², for the two new faces together.", "The slab's two sides differ, so its energy and stress are their means, and any pair of numbers is in the order of the terminations.", "In the slab, the orbitals that have a U started from the crystal's own filling. The free atoms were slightly shaken. The outer ions' other fillings weren't searched, and one may lie lower.", "The slab is bare and stoichiometric. A learned potential (PET-OMat) chose its cut and starting positions, from which r²SCAN+U relaxed it, with its middle held.", "The values leave out spin–orbit coupling.", "The remaining notes are on the crystal's structure and ground state.", "r²SCAN+U can choose the wrong magnetic order, or give one to a crystal that really has none.", "A U can give moments to a compound with one d electron that really has none, as it does the metal SrVO₃, and VO₂, whose ions really pair.", "With a U, an order of the d orbitals can distort a crystal far more than it really does."], "caution": "Some of these results are doubtful; see the notes after them.", "values": {"mean_surface_energy_J_per_m2": null, "ionisation_energy_eV": null, "electron_affinity_eV": null}, "structure": {"cell": {"a": 4.534, "b": 4.988, "c": 5.494, "alpha": 89.26, "beta": 89.34, "gamma": 89.15}, "sites": [["Sn", "1a", 0, 0, 0], ["V", "1a", 0.021, 0.5216, 0.346], ["V", "1a", 0.5043, 0.0197, 0.5032], ["V", "1a", 0.5152, 0.4917, 0.8309], ["O", "1a", 0.2299, 0.6506, 0.0481], ["O", "1a", 0.2344, 0.1705, 0.297], ["O", "1a", 0.2639, 0.6719, 0.5398], ["O", "1a", 0.2798, 0.1882, 0.7733], ["O", "1a", 0.7086, 0.8364, 0.7685], ["O", "1a", 0.7274, 0.3363, 0.5408], ["O", "1a", 0.7616, 0.3553, 0.0416], ["O", "1a", 0.7722, 0.8322, 0.2907]], "relaxed_in": "r²SCAN+U (U = 1 eV on V)", "starting_structure": "a calculated one from the Alexandria database", "slab": {"atoms": 96, "thickness_A": 11.4, "surface_cell": {"a": 7.16, "b": 12.24, "gamma": 97.2}}}, "ground_state": {"method": "r²SCAN+U", "program": "dft", "energy_above_hull_meV_per_atom": 32, "magnetic_order": "ferromagnetic"}, "notes_on_the_results": {"notes": ["The slab, or the cell that it's set against, may not have kept the crystal's state of spins and orbitals. So its figures are unreliable, and none is given as a value.", "The remaining notes are on the crystal's structure and ground state.", "The crystal's relaxation began in space group P2 with 12 atoms in the primitive cell, and didn't keep that symmetry."], "on_the_method": {"known_error": "None applies, since it gives no value."}}, "run_times": {"this_property": ["The learned potential PET-OMat, first guess at the structure, which DFT may not use (12 atoms): 9 s on 4 vCPUs (Intel Xeon).", "The learned potential PET-OMat, screening and relaxations of candidate slabs, 5 runs (at most 96 atoms): from 1.8 min (1 face) to 6.5 min (14 faces) on 16 vCPUs, summing to 16 min.", "r²SCAN+U single point, 35 runs (spin-polarised): from 19 s (12 atoms, 240 k-points) to 36 min (144 atoms, 12 k-points, cell with vacuum) on 16 vCPUs (AMD EPYC), summing to 2.8 h.", "r²SCAN+U single point, 6 runs (spin-polarised, cell with vacuum): from 5.3 min (60 atoms, 120 k-points) to 67 min (120 atoms, 60 k-points) on 32 vCPUs, summing to 2.5 h.", "r²SCAN+U relaxation in a fixed cell, 14 runs (spin-polarised): from 40 s (12 atoms, 240 k-points, 7 steps) to 19 min (60 atoms, 40 k-points, cell with vacuum, 17 steps) on 16 vCPUs (AMD EPYC), summing to 95 min.", "r²SCAN+U single point with band energies, 3 runs (spin-polarised): from 16 s (12 atoms, 160 k-points, bands at 1 k-point) to 9.2 min (60 atoms, 96 k-points, bands at 29 k-points, cell with vacuum) on 16 vCPUs (AMD EPYC), summing to 18 min.", "r²SCAN+U single point with band energies (12 atoms, 54 k-points, bands at 1 k-point, spin-polarised): 12 s on 4 vCPUs (AMD EPYC).", "HSE06 single point with band energies (12 atoms, 54 k-points, bands at 6 k-points, spin-polarised): 59 s on 16 vCPUs (AMD EPYC).", "HSE06 single point, 2 runs (spin-polarised, cell with vacuum): 78 min (48 atoms, 9 k-points) and 85 min (36 atoms, 15 k-points) on 16 vCPUs (AMD EPYC).", "Together these used 204 vCPU-hours.", "These runs were for 9 cuts of its faces together."]}}